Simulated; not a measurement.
{"formula": "PtP2S6", "space_group": "C2", "property": "point defect", "of": {"defect": "Cl on S's site", "site": ["S", "4c", 0.2398, -0.0002, 0.7568]}, "method": {"name": "DD-RSH-CAM supercell at one k-point, with the atoms held where r²SCAN+rVV10 left them after a search in PBEsol, and corrected for its size", "program": "VASP 6.6.1, with our DFT code for the band gap and the permittivities, and pydefect 0.10.1 for the correction", "known_error": "Seventeen donors' levels were 0.19 eV from measured ones on average, but the six deeper than 0.1 eV were 0.4 off and the worst 1.7."}, "notes": ["Charges from +3 to −1 were calculated, in a supercell of 54 atoms whose images lie 10.0 Å apart. There, at one mean-value k-point, away from Γ, VASP relaxed 18 defect structures with PBEsol, and then, with r²SCAN+rVV10, the best at each charge that the defect held. A relaxation stops, often at its first step in the second functional, once it is predicted to gain under 4 meV more in the first or 8 meV in the second, and that gain is counted. One that runs out of steps may have up to 50 meV left. The size correction (after Kumagai and Oba) uses a static permittivity of 5.3 to 11.5 by axis. Of three sites it is on the one that is lowest at a charge of +1, by 0.03 and 0.03 eV in PBEsol. Its other charges were started only there, and on another site its levels may differ.", "Only the nearest neighbours are listed, so longer bonds may be left out.", "The remaining notes are on the crystal's structure and ground state.", "The gap in r²SCAN+rVV10 is typically 20 to 30% too narrow, by our tests."], "values": {"host_band_gap_eV": 2.09, "stable_charges": [1, 0, -1], "transition_levels": [{"charges": "+1/0", "above_valence_band_eV": 0.61, "below_conduction_band_eV": 1.48}, {"charges": "0/-1", "above_valence_band_eV": 1.78, "below_conduction_band_eV": 0.31}]}, "structure": {"cell": {"a": 5.784, "b": 10.016, "c": 6.705, "beta": 106.22}, "sites": [["Pt", "2a", 0, 0, 0], ["P", "4c", 0.0548, 0.6667, 0.1679], ["S", "4c", 0.2378, 0.8411, 0.2447], ["S", "4c", 0.2372, 0.1596, 0.2427], ["S", "4c", 0.2398, -0.0002, 0.7568]], "relaxed_in": "r²SCAN+rVV10", "starting_structure": "a calculated one from the Alexandria database"}, "ground_state": {"method": "r²SCAN+rVV10", "program": "our DFT code", "energy_above_hull_meV_per_atom": 8, "magnetic_order": "none"}, "notes_on_the_results": {"notes": ["VASP then ran DD-RSH-CAM on three of the defect's structures and on the perfect cell, with the atoms held. Those are the states that were stable in r²SCAN or might become so, and the hybrid hasn't tested any other charge. The valence-band top is the perfect cell's highest level, moved by r²SCAN's step from its k-point to the true top, and the gap of 2.1 eV is DD-RSH-CAM's by our DFT code. These values leave out spin–orbit coupling, which narrows the ground state's gap by 0.06 eV. DD-RSH-CAM's share of exact exchange falls from 100% at short range to 12% at long range, which is the inverse of the crystal's electronic permittivity, and is half way between at 0.4 Å. Where a band edge is made of d levels whose shell isn't full, DD-RSH-CAM's gap can be far too wide: by 1 to 3 eV in the monoxides from MnO to NiO (Liu et al., 2020, J. Phys.: Condens. Matter 32, 015502). In our tests it is 0.7 eV too wide in TiO₂, whose shell is empty, and in LiCoO₂, whose cobalt has no moment, it is 6.5 eV where HSE06 gives 4.2.", "As the Fermi level rises through the gap, the defect's charge goes from +1 to 0, then −1. (+1/0) lies 0.61 eV above the valence-band top and 1.48 eV below the conduction-band bottom. (0/−1) lies 1.78 eV above the valence-band top and 0.31 eV below the conduction-band bottom.", "Counting from the valence-band top, the study from r²SCAN+rVV10's energies, in HSE06's gap of 1.9 eV, has (+1/0) at 0.74 eV; (0/−1) at 1.73 eV. That puts (+1/0) 1.17 eV and (0/−1) 0.18 eV below HSE06's conduction-band bottom.", "At a charge of +1, it has 1 P at 2.10 Å, where S had 1 P at 2.03 Å and 1 Pt at 2.42 Å (of which 1 Pt is now 2.63 Å away). At a charge of 0, with one unpaired electron and 78% of the atoms' spin on one Pt and one S, it has 1 P at 2.00 Å, where S had 1 P at 2.03 Å and 1 Pt at 2.42 Å (of which 1 Pt is now 3.13 Å away), and lies 0.5 Å off the site. At a charge of −1, it has 1 P at 2.00 Å, where S had 1 P at 2.03 Å and 1 Pt at 2.42 Å (of which 1 Pt is now 3.27 Å away), and lies 0.4 Å off the site."]}, "run_times": {"this_property": ["Our DFT code, r²SCAN DFPT permittivity and Born charges with their ground state (9 atoms, 108 k-points, further k-points of its own for the field's response): 27 s on 16 vCPUs (AMD EPYC).", "Our DFT code, RPA@r²SCAN dielectric matrix at one q-point with its ground state (9 atoms, 3 k-points, 778 empty bands, 150 eV screening cutoff): 15 s on 16 vCPUs (Intel Xeon).", "Our DFT code, DD-RSH-CAM single point (9 atoms, 100 k-points): 99 s on 16 vCPUs (Intel Xeon).", "Our DFT code, DD-RSH-CAM's screened stand-in single point with band energies (9 atoms, 100 k-points, bands at 8 k-points): 3.1 min on 16 vCPUs (Intel Xeon).", "Our DFT code, r²SCAN single point, 2 runs (9 atoms): 7 s (48 k-points) and 19 s (192 k-points) on 4 vCPUs (AMD EPYC).", "Our DFT code, r²SCAN single point with band energies, 3 runs (9 atoms, 48 k-points): from 9 s (bands at 10 k-points) to 23 s (bands at 120 k-points) on 4 vCPUs (AMD EPYC), summing to 44 s.", "Our DFT code, HSE06 single point with band energies (9 atoms, 100 k-points, bands at 8 k-points): 1.9 min on 16 vCPUs (Intel Xeon).", "Our DFT code, r²SCAN single point with band energies (9 atoms, 100 k-points, bands at 4 k-points): 11 s on 4 vCPUs (Intel Xeon).", "Our DFT code, r²SCAN DFPT Γ-point phonons, permittivity and Born charges with their ground state (9 atoms, 108 k-points, further k-points of its own for the field's response): 54 s on 16 vCPUs (Intel Xeon).", "pydefect, finite-size charge corrections, 19 runs: 2 to 4 s each on 4 vCPUs, summing to 53 s.", "Its runs, timed or not, include those on the perfect crystal, and the semilocal search for the defect's structures."]}}